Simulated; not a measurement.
{"formula": "SmRh3", "space_group": "P6_3/mmc", "property": "orbital make-up of the electronic states", "method": {"name": "r²SCAN, with Löwdin's projections of the states", "program": "our DFT code", "known_error": "In our tests on 61 crystals, our DFT code and VASP agreed within 0.05 eV on a centre and 1 point on a share nine times in ten, but another choice of orbitals often changes a share by 10 to 60% of itself, and typically moves a centre by 0.1 eV, or by 0.3 for an early metal's d and 0.7 for a metal's p."}, "notes": ["Our DFT code projects the states on free atoms' orbitals, made orthogonal by Löwdin's method, and our own script averages over energy, so counts and shares are approximate.", "A shell's centre is the mean energy of the middle 80% of its filled states, over all its element's atoms, and its marks are the means around their 10% and 90% points. Its count includes its share of the bonds, so a formally empty shell has one too.", "Energies are from the Fermi level, and states are counted down to −12 eV, or −17 for Sm 5d. A shell may have gaps between its marks, so its centre is a mean and needn't be a level. Weight in a distant band can pull a mark far out, and the centre too.", "Densities of states are of both spins, and are converged to about 5%, except beside narrow peaks and in dips. Those at the Fermi level are averaged over about 0.1 eV, so beside a steep edge they take in its tail.", "The rest of the states lies in shells that aren't named, such as most elements' outer s, or in no orbital, as between the atoms. Most metals' empty p shells aren't projected on, so their neighbours' counts and shares take in part of that weight.", "The d shell of Sm is wide enough to take in part of the neighbours' states, so its weight in the filled states and at the Fermi level can be too high.", "The remaining notes are on the crystal's structure and ground state.", "Sm is calculated as trivalent, with its 4f electrons held in the core, so their moment and levels are left out. Its PAW file is pslibrary's, regenerated with an added f projector that was set by agreement with VASP."], "structure": {"cell": {"a": 5.258, "c": 17.47}, "sites": [["Sm", "2c", "1/3", "2/3", 0.25], ["Sm", "4f", "1/3", "2/3", 0.0421], ["Rh", "2a", 0, 0, 0], ["Rh", "2b", 0, 0, 0.25], ["Rh", "2d", "1/3", "2/3", 0.75], ["Rh", "12k", 0.1669, 0.3338, 0.6274]], "relaxed_in": "r²SCAN", "starting_structure": "a calculated one from the Materials Project"}, "values": {"filled_shells": {"Sm 5d": {"electrons_per_atom": 2.1, "centre_eV": -2.49, "lower_mark_eV": -4.4, "upper_mark_eV": -0.7}, "Rh 4d": {"electrons_per_atom": 8.2, "centre_eV": -2.54, "lower_mark_eV": -4.5, "upper_mark_eV": -0.6}}, "states_at_the_fermi_level_per_eV_per_atom": 0.82, "mean_states_per_eV_per_atom_in_ranges_from_the_fermi_level": {"−1.5 to 0 eV": 1.41, "−0.3 to 0 eV": 0.93, "0 to 0.3 eV": 0.71, "0 to 1.5 eV": 0.67}, "shares_at_the_fermi_level_percent": {"Rh 4d": 81, "Sm 5d": 9, "the rest": 10}, "states_at_the_fermi_level_per_eV_per_atom_of_its_element": {"Sm 5d": 0.31, "Rh 4d": 0.89}}, "ground_state": {"method": "r²SCAN", "program": "our DFT code", "energy_above_hull_meV_per_atom": 0, "magnetic_order_without_4f_moments": "none"}, "notes_on_the_results": {"notes": ["Within 1.5 eV of the Fermi level the density of states, per eV and atom and averaged over about 0.1 eV, is highest (1.79) at −0.95 eV. Within 1.5 eV of the Fermi level it is lowest (0.48) at +1.45 eV."]}, "run_times": {"this_property": ["Our DFT code, r²SCAN single point with density of states (24 atoms, 192 k-points, 900-point k-mesh for the density of states): 52 s on 16 vCPUs (AMD EPYC)."]}}